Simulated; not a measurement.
{"formula": "Ag2AsOF5", "space_group": "Imm2", "property": "Pockels effect", "method": {"name": "r²SCAN perturbation theory for χ⁽²⁾, the Raman tensors, the Born charges and the vibrations at Γ, in a clamped cell at 0 K and at low optical frequency", "program": "The DFT code, with our own scripts for combining those by Veithen, Gonze and Ghosez's formula", "known_error": "In our tests of χ⁽²⁾, from which the electrons' part follows, on 17 crystals with gaps over 1.5 eV in r²SCAN, a main entry was typically 15% from the one measured with infrared light and at worst 3 times it, in NaNO₂, and small entries were far rougher."}, "notes": ["The electrons' response keeps r²SCAN's own gap, which is about 1.9 eV on its k-mesh, though a mesh can miss the band edges. The electrons' part of r doesn't rest on the vibrations, and is given for its own best directions.", "The remaining notes are on the crystal's structure and ground state.", "r²SCAN puts Cu's and Ag's filled d levels too high, so such a compound's gap is typically 1 to 2 eV too narrow, and can close."], "caution": "Some of these results are doubtful; see the notes after them.", "values": {"largest_r_pm_per_V": null, "largest_n3r_pm_per_V": null, "largest_n3r_over_the_permittivity_along_the_field_pm_per_V": null, "largest_electrons_part_pm_per_V": 1.34, "refractive_indices_for_light_polarised": {"along a": 1.514, "along b": 1.553, "along c": 1.554}}, "structure": {"cell": {"a": 6.196, "b": 7.875, "c": 6.275}, "sites": [["Ag", "4d", 0, 0.2426, 0], ["As", "2a", 0, 0, 0.4384], ["O", "2a", 0, 0, 0.1694], ["F", "2a", 0, 0, 0.7221], ["F", "4c", 0.2908, 0, 0.4627], ["F", "4d", 0, 0.224, 0.4628]], "relaxed_in": "r²SCAN", "starting_structure": "a calculated one, made by putting other elements into a structure from the Materials Project or the Crystallography Open Database and relaxing it with the learned potential PET-OMat"}, "ground_state": {"method": "r²SCAN", "program": "dft", "energy_above_hull_meV_per_atom": 66, "magnetic_order": "none"}, "notes_on_the_results": {"notes": ["No r is given. A vibration at Γ is imaginary, at 53i cm⁻¹, so in r²SCAN the crystal would distort, unless zero-point motion or heat holds it. The ions' response is given only at a minimum. That vibration's kinetic energy is 80% F and 20% O. Moving the atoms along the vibration at 53i cm⁻¹ would lower the space group to Cm."]}, "run_times": {"this_property": ["r²SCAN DFPT Raman tensors and χ⁽²⁾ with their ground state (9 atoms, 4×4×4 k-mesh, further k-points of its own for the field's response): 1.8 min on 16 vCPUs (Intel Xeon).", "r²SCAN DFPT Γ-point phonons, permittivity and Born charges with their ground state (9 atoms, 108 k-points, further k-points of its own for the field's response): 21 s on 16 vCPUs (AMD EPYC).", "Together these used 34 vCPU-minutes."]}}